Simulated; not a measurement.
{"formula": "ScPd2Al", "space_group": "Fm-3m", "property": "phonon-limited electrical resistivity", "method": {"name": "Harmonic phonons and their coupling to the electrons by linear response in r²SCAN, without spin–orbit coupling, and then the Boltzmann equation, whose result our own script scales to the converged plasma energy", "program": "dft", "known_error": "In our tests it gave 0.35 to 1.6 times the measured resistivities of 37 compounds, and typically 0.85 times."}, "notes": ["The mesh of phonons stands for a supercell 13 Å wide. The electrons' smearing of 0.4 eV, with which the phonons were calculated, can hide a weak charge-density wave. For the sums over the Fermi surface, the phonons and their coupling were interpolated onto a much denser mesh.", "The wire is a square one along an edge of the cubic cell, whose walls scatter every electron diffusely. Wires in other directions may differ: in our two tests on cubic metals, they gave up to 7% more in NiAl, and about twice as much in ReO₃.", "In our tests on 20 superconductors, λ in r²SCAN was typically 1.5 times the value inferred from experiment."], "caution": "Some of these results are doubtful; see the notes after them.", "structure": {"cell": {"a": 6.342}, "sites": [["Sc", "4a", 0, 0, 0], ["Pd", "8c", 0.25, 0.25, 0.25], ["Al", "4b", 0.5, 0.5, 0.5]], "relaxed_in": "r²SCAN", "starting_structure": "a calculated one from the Materials Project"}, "values": {"resistivity_300K_microohm_cm": 20, "resistivity_rise_300K_percent_per_K": 0.35, "resistivity_77K_microohm_cm": 4.2, "resistivity_of_8nm_wire_along_best_of_three_axes_300K_microohm_cm": 26, "current_weighted_mean_free_path_300K_nm": 5.6, "drude_lifetime_300K_fs": 7.0, "electronic_thermal_conductivity_by_wiedemann_franz_300K_W_per_m_K": 37, "plasma_energy_eV": 5.9, "root_mean_square_fermi_speed_1e6_m_per_s": 0.68, "states_of_both_spins_at_fermi_level_per_eV_per_atom": 0.47, "electron_phonon_coupling_lambda": 0.51, "transport_electron_phonon_coupling": 0.66, "phonon_energy_below_which_half_of_the_transport_coupling_lies_meV": 8.5, "phonon_energy_below_which_half_of_the_resistivity_at_77K_lies_meV": 7.5}, "ground_state": {"method": "r²SCAN", "program": "dft", "energy_above_hull_meV_per_atom": 0, "magnetic_order": "none"}, "notes_on_the_results": {"notes": ["In μΩ cm, the resistivity is 1207 times the transport coupling, λ_tr, over the square of the plasma energy in eV, times 0.98 for how fully 300 K excites the phonons, and times 0.90 for the rest: the current favours the states that scatter least, and the bands change within kT of the Fermi level. The rise with temperature and the value at 77 K are by Ziman's formula, which at 77 K lay 10 to 80% above the full Boltzmann equation in our tests.", "The mean free path isn't scaled to the converged plasma energy, and its convergence with the mesh for the Fermi surface wasn't checked. With an eighth of the points on the mesh for the Fermi surface, the resistivity comes out 1% lower, and the wire's differs by 5%. The full mesh's density of states is within 3% of the converged one. The phonons' own mesh wasn't refined. The phonons were calculated directly at none of the wavevectors that would double the primitive cell, so an instability there could be missed.", "The remaining notes are on the crystal's structure and ground state.", "Learned potentials relaxed some other structures of this formula and put them higher, and DFT didn't calculate them, so one may still be lower."]}, "run_times": {"this_property": ["r²SCAN single point (4 atoms, 5×5×5 k-mesh): 5 s on 4 vCPUs (AMD EPYC).", "r²SCAN relaxation, 2 runs (4 atoms): 6 s (9×9×9 k-mesh, 4 steps) and 11 s (15×15×15 k-mesh, 3 steps) on 4 vCPUs (AMD EPYC).", "r²SCAN DFPT electron–phonon coupling with its ground state, Boltzmann resistivity and Eliashberg equations (4 atoms, 9×9×9 k-mesh, 3×3×3 q-mesh, 22×22×22 fine k- and q-mesh): 10 min on 16 vCPUs (AMD EPYC).", "Together these used 2.7 vCPU-hours."]}}